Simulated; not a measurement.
{"formula": "HfSe3", "space_group": "Cmcm", "property": "surface energy and band edges", "of": {"face": "(1 3 0)", "termination": "Se, with Se at 0.51 Å and HfSe at 1.79 Å beneath it as cut"}, "method": {"name": "r²SCAN+rVV10 on a slab, with HSE06 for the band edges that are marked so", "program": "dft", "known_error": "In our tests on ten faces, ionisation energies were on average 0.4 eV off in HSE06 and 0.8 in r²SCAN, and up to 1.1 and 1.7 too low (MgO), and seven faces' affinities 0.3 and 0.4 eV off on average, and up to 0.9 and 1.2; the surface energy is untested."}, "notes": ["Layers, chains or molecules can stay where the learned potential left them, with forces under the limit, so the outer atoms' moves are unsure.", "The cut breaks 4.3 Hf–Se (2.87 Å) bonds per nm², for the two new faces together.", "The slab is bare and stoichiometric. A learned potential (PET-OMat) chose its cut and starting positions, from which r²SCAN+rVV10 relaxed it, with its middle held. A reconstruction may have been missed.", "The values leave out spin–orbit coupling."], "caution": "The crystal's structure or ground state is in some doubt; see the notes after the results.", "values": {"surface_energy_J_per_m2": 0.32, "ionisation_energy_eV": 5.34, "electron_affinity_eV": 4.97, "ionisation_energy_hse06_eV": 5.53, "electron_affinity_hse06_eV": 4.73, "gap_at_face_eV": 0.36, "tensile_surface_stress_averaged_over_directions_N_per_m": 0.3, "outer_atoms_move_out_from_slab_middle_A": {"Se": 0.02}}, "structure": {"cell": {"a": 5.403, "b": 19.08, "c": 3.726}, "sites": [["Hf", "4c", 0, 0.1731, 0.25], ["Se", "4c", 0, 0.7239, 0.25], ["Se", "8g", 0.2185, 0.9113, 0.25]], "relaxed_in": "r²SCAN+rVV10", "starting_structure": "a calculated one from the Alexandria database", "slab": {"atoms": 40, "thickness_A": 20.6, "surface_cell": {"a": 3.73, "b": 12.52, "gamma": 90.0}}}, "ground_state": {"method": "r²SCAN+rVV10", "program": "dft", "energy_above_hull_meV_per_atom": 7, "magnetic_order": "none"}, "notes_on_the_results": {"notes": ["Another cut of this face gives 0.36 J/m².", "The remaining notes are on the crystal's structure and ground state.", "The crystal lies 7 meV per atom above another structure of this formula, one from the Materials Project in space group P2_1/m.", "In r²SCAN+rVV10, a gap as narrow as this crystal's is often half the real one, or less."]}, "run_times": {"this_property": ["The learned potential PET-OMat, first guess at the structure, which DFT may not use (8 atoms): 10 s on 4 vCPUs (AMD EPYC).", "The learned potential PET-OMat, screening and relaxations of candidate slabs, 3 runs (at most 128 atoms): from 38 s (1 face) to 4.1 min (13 faces) on 16 vCPUs, summing to 5.6 min.", "r²SCAN+rVV10 relaxation in a fixed cell, 10 runs (cell with vacuum): from 12 s (24 atoms, 30 k-points, 2 steps) to 78 s (40 atoms, 12 k-points, 6 steps) on 16 vCPUs, summing to 5.8 min.", "r²SCAN+rVV10 single point, 8 runs: from 17 s (16 atoms, 15 k-points, cell with vacuum) to 57 s (24 atoms, 10 k-points, cell with vacuum) on 4 vCPUs (Intel Xeon), summing to 4.8 min.", "r²SCAN+rVV10 single point, 10 runs (cell with vacuum): from 10 s (24 atoms, 10 k-points) to 81 s (40 atoms, 24 k-points) on 16 vCPUs, summing to 5.0 min.", "r²SCAN+rVV10 single point with band energies, 5 runs (cell with vacuum): from 32 s (32 atoms, 24 k-points, bands at 21 k-points) to 2.1 min (40 atoms, 24 k-points, bands at 21 k-points) on 16 vCPUs, summing to 6.7 min.", "r²SCAN+rVV10 single point with band energies, 2 runs (8 atoms, bands at 1 k-point): 8 s (105 k-points) and 9 s (96 k-points) on 4 vCPUs (AMD EPYC).", "HSE06 single point with band energies (8 atoms, 105 k-points, bands at 3 k-points): 52 s on 16 vCPUs (AMD EPYC).", "HSE06 single point, 5 runs (cell with vacuum): from 20 s (16 atoms, 15 k-points) to 3.3 min (24 atoms, 10 k-points) on 16 vCPUs, summing to 8.2 min.", "Together these used 8.9 vCPU-hours.", "These runs were for 5 cuts of its faces together."]}}